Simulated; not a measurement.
{"formula": "Ca3Au", "space_group": "Pnma", "property": "plasma frequency and Fermi velocity", "method": {"name": "r²SCAN", "program": "The DFT code and BoltzTraP2 26.3.1", "known_error": "In our tests on 28 metals, its plasma frequencies missed the measured ones by 13% in the median and were mostly too high, most of all in the magnets Fe and FeSn, at 1.7 and 2.6 times the measured."}, "notes": ["BoltzTraP2 interpolated the bands from 1260 irreducible k-points. The sums over the Fermi surface are at 300 K, without spin–orbit coupling. The plasma frequency is Drude's, unscreened. All electrons are taken to have one mean free path λ, which isn't calculated. Correlations that make electrons heavier are left out."], "values": {"plasma_frequency_eV": 2.87, "rms_fermi_velocity_1e5_m_per_s": 3.49, "resistivity_times_mean_free_path_1e-16_ohm_m2": 22.5, "lowest_plasma_frequency_eV": 2.7, "highest_plasma_frequency_eV": 3.11, "resistivity_times_mean_free_path_along_best_axis_1e-16_ohm_m2": 19.4, "resistivity_times_mean_free_path_along_worst_axis_1e-16_ohm_m2": 26.6}, "structure": {"cell": {"a": 7.765, "b": 9.936, "c": 6.831}, "sites": [["Ca", "4c", 0.0367, 0.25, 0.1449], ["Ca", "8d", 0.1732, 0.0654, 0.6655], ["Au", "4c", 0.3774, 0.25, 0.9523]], "relaxed_in": "r²SCAN", "starting_structure": "a measured one from the Crystallography Open Database"}, "ground_state": {"method": "r²SCAN", "program": "dft", "energy_above_hull_meV_per_atom": 1, "magnetic_order": "none"}, "notes_on_the_results": {"notes": ["The plasma frequency is 3.11 eV along b, 2.80 along c and 2.70 along a, with a root mean square of 2.87.", "The resistivity times λ is 19.4 × 10⁻¹⁶ Ω m² along b, 22.6 along c and 26.6 along a, with a harmonic mean of 22.5."]}, "run_times": {"this_property": ["r²SCAN single point with band energies, 2 runs (16 atoms, 96 k-points): 49 s (bands at 36 k-points) and 49 s (bands at 195 k-points) on 4 vCPUs.", "r²SCAN single point with band energies, 5 runs (16 atoms, 96 k-points): from 14 s (bands at 84 k-points) to 83 s (bands at 630 k-points) on 16 vCPUs, summing to 3.3 min.", "r²SCAN single point with band energies, 3 runs (16 atoms, 96 k-points): from 4 s (bands at 320 k-points) to 4 s (bands at 630 k-points) on one H100 GPU, summing to 12 s.", "BoltzTraP2, band interpolation and Boltzmann transport, 5 runs (16 atoms, 10 bands): from 3 s (36 irreducible k-points) to 13 s (1,260 irreducible k-points) on 4 vCPUs (AMD EPYC), summing to 28 s.", "Together these used 61 vCPU-minutes and 12 s of an H100."]}}